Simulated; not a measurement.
{"formula": "Ga4TiO8", "space_group": "C2/m", "property": "point defect", "of": {"defect": "Ti on Ga's site", "site": ["Ga", "4i", 0.2402, 0, 0.6362]}, "method": {"name": "HSE06 supercell at one k-point, with the atoms held where r²SCAN left them after a search in PBEsol, and corrected for its size", "program": "VASP 6.6.1, with our DFT code for the band gap and the permittivities, and pydefect 0.10.1 for the correction"}, "notes": ["Charges from +1 to −1 were calculated, in a supercell of 65 atoms whose images lie 9.5 Å apart. There, at one mean-value k-point, away from Γ, VASP relaxed eleven defect structures with PBEsol, and then, with r²SCAN, the best at each charge that the defect held. A relaxation stops, often at its first step in the second functional, once it is predicted to gain under 4 meV more in the first or 8 meV in the second, and that gain is counted. One that runs out of steps may have up to 50 meV left. The size correction (after Kumagai and Oba) uses a static permittivity of 10 to 79 by axis. Of two sites it is on the one that is lowest at a charge of +1, by 0.28 eV in PBEsol. Its other charges were started only there, and on another site its levels may differ.", "Only the nearest neighbours are listed, so longer bonds may be left out.", "In such a compound of Ti, HSE06's gap may be too wide as well as too narrow, and the levels' depths err with it.", "The remaining notes are on the crystal's structure and ground state.", "The gap in r²SCAN is typically 20 to 30% too narrow, by our tests."], "caution": "Some of these results are doubtful; see the notes after them.", "structure": {"cell": {"a": 12.234, "b": 3.023, "c": 9.495, "beta": 124.29}, "sites": [["Ga", "4i", 0.2402, 0, 0.6362], ["Ga", "4i", 0.4642, 0, 0.2877], ["Ti", "2a", 0, 0, 0], ["O", "4i", 0.1076, 0, 0.6891], ["O", "4i", 0.1657, 0, 0.2202], ["O", "4i", 0.3547, 0, 0.5406], ["O", "4i", 0.4428, 0, 0.0794]], "relaxed_in": "r²SCAN", "starting_structure": "a calculated one from the Materials Project"}, "values": {"host_band_gap_eV": 4.26, "stable_charges": [1, 0], "further_charges_may_be_stable": true, "transition_levels": [{"charges": "+1/0", "above_valence_band_eV": 3.68, "below_conduction_band_eV": 0.58}]}, "ground_state": {"method": "r²SCAN", "program": "our DFT code", "energy_above_hull_meV_per_atom": 5, "magnetic_order": "none"}, "notes_on_the_results": {"notes": ["VASP then ran HSE06 on two of the defect's structures and on the perfect cell, with the atoms held. Those are the states that were stable in r²SCAN or might become so, with any other spin that lay lowest in PBEsol but that neither of the two could hold, and the hybrid hasn't tested any other charge. The valence-band top is the perfect cell's highest level, moved by r²SCAN's step from its k-point to the true top, and the gap of 4.3 eV is HSE06's by our DFT code.", "As the Fermi level rises through the gap, the defect's charge goes from +1 to 0. (+1/0) lies 3.68 eV above the valence-band top and 0.58 eV below the conduction-band bottom. No negative state was found to be stable in the gap (but no starting structure put a second electron into the first one's distortion).", "Counting from the valence-band top, the study from r²SCAN's energies, in the same gap, has (+1/0) at 3.57 eV. That study's energy at a charge of 0 isn't plain r²SCAN's, whose self-interaction tends to spread a carrier. The trapped electron's energy is taken from its orbital, as calculated in the same structure without that carrier.", "At a charge of +1, it has 6 O at 1.84 to 2.14 Å, where Ga had 6 O at 1.92 to 2.06 Å. At a charge of 0, with one unpaired electron and 80% of the atoms' spin on one Ti, it has 6 O at 1.82 to 2.14 Å, where Ga had 6 O at 1.92 to 2.06 Å.", "With self-interaction taken out, the study in r²SCAN traps an electron 0.69 eV from the conduction-band bottom, at a charge of 0. Methods can differ by half an eV or more on such a carrier, even on one structure.", "Where Ti has a partly filled d or f shell, its levels are less sure, since its structures and spins come from semilocal functionals, and a hybrid too can misplace such a shell. At a charge of −1 the extra electrons spread widely from each of the search's usual starting structures that settled in PBEsol, whose conduction band lies too low. So four distorted starting structures were relaxed again at a k-point where that band lies 0.05 eV higher. None gave a settled structure with those electrons localised in the gap. A DX centre isn't ruled out."], "on_the_method": {"known_error": "This sort of defect wasn't checked systematically, but donors' levels deeper than 0.1 eV were 0.3 eV from measured ones on average, and anion vacancies' 0.5 eV."}}, "run_times": {"this_property": ["Our DFT code, r²SCAN single point (13 atoms, 81 k-points): 9 s on 4 vCPUs (AMD EPYC).", "Our DFT code, HSE06 single point with band energies (13 atoms, 81 k-points, bands at 1 k-point): 51 s on 16 vCPUs (AMD EPYC).", "Our DFT code, r²SCAN single point with band energies (13 atoms, 135 k-points, bands at 4 k-points): 10 s on 4 vCPUs (AMD EPYC).", "Our DFT code, r²SCAN DFPT Γ-point phonons, permittivity and Born charges with their ground state (13 atoms, 81 k-points, further k-points of its own for the field's response): 31 s on 16 vCPUs (AMD EPYC).", "Our DFT code, r²SCAN DFPT Γ-point phonons with their ground state (13 atoms, 240 k-points): 30 s on 16 vCPUs (AMD EPYC).", "pydefect, finite-size charge corrections, 18 runs: 2 to 4 s each on 4 vCPUs (AMD EPYC), summing to 55 s.", "Its runs, timed or not, include those on the perfect crystal, and the semilocal search for the defect's structures."]}}